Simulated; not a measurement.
{"formula": "La2(CN2)3", "space_group": "C2/m", "property": "lattice thermal conductivity", "of": {"temperature_K": 300}, "method": {"name": "the phonons' Boltzmann equation with three-phonon, four-phonon and isotope scattering, and wave-like tunnelling between branches, on forces from r²SCAN", "program": "The DFT code, and phono3py 4.13, with our own scripts for the force constants, the four-phonon rates and the isotopes' scattering", "known_error": "In our test of r²SCAN near 300 K on 44 crystals that are bonded in three dimensions, it lay typically 13% above single crystals' measured values and 50% above polycrystals', and one in ten was off by a factor of 2. Our first tests had four-phonon rates from the quartic constants alone. With this record's method, on r²SCAN's or r²SCAN+rVV10's forces from the DFT code, 68 crystals' conductivities near 300 K lay a median of 12% above their measured values, and missed them by a factor of 1.3 on average. Most of those have no molecular ion."}, "notes": ["The crystal is taken as perfectly ordered, and any mixing of its elements on one kind of site, as in a solid solution, would usually lower the conductivity, and greatly if their masses differ widely.", "The conductivity is a mean over directions, for the perfect lattice as it is at 0 K, whether or not that survives to this temperature.", "The force constants were fitted to the forces in 128 randomly displaced supercells, with Born charges found by perturbation theory with r²SCAN.", "The strongest bonds set the cubic forces' share, which says little of a loosely held atom.", "The carriers' medians are weighted by the heat that each mode carries, and that of the free path needn't be the product of the other two. These medians follow whichever modes still carry the heat, so more scattering can raise them.", "The carriers' speed along a direction is only its part that way, and the figures that name no direction are of the mean.", "Branches are counted from the lowest at each wavevector.", "The phonons' mesh has 858 wavevectors, and a listed mode's share of the heat is that of all its equivalent wavevectors together. The modes nearest Γ also stand for the longer waves that the mesh misses, so their shares, and those of the lowest frequencies, depend on the mesh.", "Tunnelling between branches is in the conductivity, and is left out of the shares of the heat and of the medians.", "Wavevectors q are in the reciprocal axes of the conventional cell.", "The remaining notes are on the crystal's structure and ground state.", "The gap in r²SCAN is typically 20 to 30% too narrow, by our tests."], "caution": "The crystal's structure or ground state is in some doubt; see the notes after the results.", "values": {"conductivity_W_per_m_K": 6.0, "conductivity_by_axis_W_per_m_K": {"a": 4.0, "b": 5.4, "c": 8.5}, "isotopically_pure_conductivity_W_per_m_K": 6.0, "conductivity_in_100_nm_grains_W_per_m_K": 4.3, "conductivity_by_axis_within_one_100_nm_grain_W_per_m_K": {"a": 2.8, "b": 3.8, "c": 6.3}, "frequency_below_which_heat_is_carried_in_100_nm_grains_cm-1": {"50%": 72, "90%": 166}, "percent_of_heat_by_the_lowest_three_branches_in_100_nm_grains": 62, "lattice_thermal_diffusivity_mm2_per_s": 3.2, "isochoric_heat_capacity_MJ_per_m3_K": 1.86, "heat_carriers": {"median_free_path_nm": 31, "median_speed_km_per_s": 2.7, "median_lifetime_ps": 9.7, "percent_of_heat_capacity_that_carries_half_the_heat": 1.9}, "heat_carriers_along_the_best_direction": {"median_speed_km_per_s": 2.5, "median_lifetime_ps": 8.7, "percent_of_heat_capacity_that_carries_half_the_heat": 1.1}, "heat_carriers_along_the_worst_direction": {"median_speed_km_per_s": 1.8, "median_lifetime_ps": 11, "percent_of_heat_capacity_that_carries_half_the_heat": 0.86}, "frequency_below_which_heat_is_carried_cm-1": {"50%": 61, "90%": 144}, "percent_of_heat_by_frequency_cm-1": {"0 to 25": 9, "25 to 50": 29, "50 to 75": 26, "75 to 100": 15, "100 to 125": 6, "125 to 150": 6, "150 to 175": 3, "175 to 200": 1, "200 to 225": 1, "over 225": 4}, "percent_of_heat_by_branch": {"1": 24, "2": 29, "3": 18, "4": 8, "5": 7, "6": 3, "7 to 33": 11}, "modes_that_carry_the_most_heat": [{"branch": 3, "at": "q = (0, 1/13, 1/11)", "equivalent_wavevectors": 4, "frequency_cm-1": 52, "speed_km_per_s": 7.0, "lifetime_ps": 12, "percent_of_heat": 1.9}, {"branch": 3, "at": "q = (0, 1/13, 0)", "equivalent_wavevectors": 2, "frequency_cm-1": 32, "speed_km_per_s": 4.9, "lifetime_ps": 39, "percent_of_heat": 1.7}, {"branch": 2, "at": "q = (0, 1/13, 1/11)", "equivalent_wavevectors": 4, "frequency_cm-1": 28, "speed_km_per_s": 3.4, "lifetime_ps": 47, "percent_of_heat": 1.7}, {"branch": 3, "at": "q = (0, 0, 1/11)", "equivalent_wavevectors": 2, "frequency_cm-1": 47, "speed_km_per_s": 8.2, "lifetime_ps": 14, "percent_of_heat": 1.5}, {"branch": 3, "at": "q = (1/3, 1/13, 0)", "equivalent_wavevectors": 4, "frequency_cm-1": 50, "speed_km_per_s": 5.0, "lifetime_ps": 17, "percent_of_heat": 1.5}, {"branch": 3, "at": "q = (1/3, 0, 0)", "equivalent_wavevectors": 2, "frequency_cm-1": 41, "speed_km_per_s": 5.4, "lifetime_ps": 20, "percent_of_heat": 1.3}, {"branch": 2, "at": "q = (1/3, 1/13, −1/11)", "equivalent_wavevectors": 4, "frequency_cm-1": 36, "speed_km_per_s": 3.9, "lifetime_ps": 27, "percent_of_heat": 1.2}, {"branch": 1, "at": "q = (0, 1/13, 0)", "equivalent_wavevectors": 2, "frequency_cm-1": 12, "speed_km_per_s": 1.8, "lifetime_ps": 170, "percent_of_heat": 1.0}], "heat_capacity_weighted_anharmonic_linewidth_percent_of_frequency": 1.8, "cubic_forces_at_classical_thermal_displacements_percent_of_harmonic": 15, "four_phonon_percent_of_heat_carrying_phonons_scattering": 8, "tunnelling_percent_of_conductivity": 4}, "structure": {"cell": {"a": 15.159, "b": 4.085, "c": 5.368, "beta": 96.68}, "sites": [["La", "4i", 0.1352, 0, 0.5746], ["C", "2a", 0, 0, 0], ["C", "4i", 0.328, 0, 0.9052], ["N", "4i", 0.0103, 0, 0.2297], ["N", "4i", 0.3114, 0, 0.6735], ["N", "4i", 0.3415, 0, 0.1324]], "relaxed_in": "r²SCAN", "starting_structure": "a calculated one, made by putting other elements into a structure from the Materials Project or the Crystallography Open Database and relaxing it with the learned potential PET-OMat"}, "ground_state": {"method": "r²SCAN", "program": "dft", "energy_above_hull_meV_per_atom": 0, "magnetic_order": "none"}, "notes_on_the_results": {"notes": ["The isotopes' scattering is by Tamura's formula, with each atom's density of modes from our own sum over 30,303 wavevectors, in place of phono3py's widths.", "The four-phonon rates are our own sum of the golden rule. Beside the quartic constants, their amplitude has the cubic ones in second order, which cancel much of the quartic term where stiff bonds swing.", "Resonances, which the three-phonon rates already count, are subtracted from the four-phonon ones, and a rate that then falls below zero is set to zero.", "The conductivity along a may not be converged, since the mesh of phonons has no more wavevectors along a than the coarser one that checks it.", "The conductivity would be 10% higher without four-phonon scattering, and 1% lower in the relaxation-time approximation.", "Our own correction for the longest sound waves, which phono3py's mesh samples poorly, gives 10% of the conductivity.", "The grains' walls are taken to scatter every phonon. The conductivity in grains includes 0.22 W/(m K) of tunnelling, which was calculated again with the walls' scattering added to the modes' widths. The values by axis within one grain include tunnelling.", "Tunnelling isn't calculated again for the mean values without four-phonon scattering and with one isotope of each element, but is held at 0.22 W/(m K).", "By the fitted force constants, the lowest optical mode at Γ is 77 cm⁻¹, moving the atoms mostly along b, with 89% of its kinetic energy on La; and the lowest mode of the waves that double the cell, at the zone-boundary point q = (1, 0, 0), is 37 cm⁻¹, moving the atoms mostly along c, with 72% of its kinetic energy on La and 20% on N. Under 40 cm⁻¹ the fit can be off by tens of cm⁻¹, and can hide a weak instability. A mode can be low because its atoms are heavy, so these shares needn't show which atom is held most loosely.", "A separate calculation of its harmonic spectrum, by frozen waves, found no imaginary mode at its own wavevectors.", "The remaining notes are on the crystal's structure and ground state.", "Learned potentials relaxed some other structures of this formula and put them higher, and DFT didn't calculate them, so one may still be lower."]}, "run_times": {"this_property": ["Drawing of randomly displaced supercells: 2 s on 4 vCPUs (AMD EPYC).", "r²SCAN single point, 76 runs: from 10 s (33 atoms, 2×2×2 k-mesh) to 28 s (44 atoms, 9 k-points) on 4 vCPUs (AMD EPYC), summing to 21 min.", "r²SCAN single point, 56 runs: from 6 s (55 atoms, 6 k-points) to 14 s (55 atoms, 2×2×2 k-mesh) on 16 vCPUs (AMD EPYC), summing to 8.9 min.", "r²SCAN DFPT permittivity and Born charges with their ground state (11 atoms, 64 k-points, further k-points of its own for the field's response): 51 s on 4 vCPUs (Intel Xeon Platinum 8375C).", "phono3py and our own script, phonon Boltzmann transport with three-phonon scattering and randomly sampled four-phonon processes, after a fit of force constants to given forces (11 atoms, 858 three-phonon q-points): 34 min on 16 vCPUs (Intel Xeon).", "Together these used 13 vCPU-hours."]}}